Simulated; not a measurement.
{"formula": "MgFeZn", "space_group": "Imma", "property": "plasma frequency and Fermi velocity", "method": {"name": "r²SCAN", "program": "The DFT code and BoltzTraP2 26.3.1", "known_error": "In our tests on 28 metals, its plasma frequencies missed the measured ones by 13% in the median and were mostly too high, most of all in the magnets Fe and FeSn, at 1.7 and 2.6 times the measured."}, "notes": ["BoltzTraP2 interpolated the bands from 1267 irreducible k-points. The sums over the Fermi surface are at 300 K, without spin–orbit coupling. The plasma frequency is Drude's, unscreened. All electrons are taken to have one mean free path λ, which isn't calculated. Correlations that make electrons heavier are left out.", "These are the figures of the magnetic order that is given, and can change much with that order.", "The remaining notes are on the crystal's structure and ground state.", "r²SCAN puts the magnetic metals Cr, Fe and Co too low in energy beside many of their compounds, so one that has been made can seem unstable, most of all where that element is among its competing phases.", "r²SCAN can give a metal moments that are too large, or that the real one lacks, and can choose the wrong order."], "structure": {"cell": {"a": 5.079, "b": 5.121, "c": 7.087}, "sites": [["Mg", "4e", 0, 0.25, 0.6208], ["Fe", "4c", 0.25, 0.25, 0.25], ["Zn", "4a", 0, 0, 0]], "relaxed_in": "r²SCAN", "starting_structure": "a guess, made by putting other elements into another crystal's structure, and relaxing or resizing it with learned potentials"}, "values": {"plasma_frequency_eV": 2.58, "rms_fermi_velocity_1e5_m_per_s": 2.9, "resistivity_times_mean_free_path_1e-16_ohm_m2": 23.1, "lowest_plasma_frequency_eV": 2.2, "highest_plasma_frequency_eV": 2.76, "resistivity_times_mean_free_path_along_best_axis_1e-16_ohm_m2": 18.1, "resistivity_times_mean_free_path_along_worst_axis_1e-16_ohm_m2": 34.6}, "ground_state": {"method": "r²SCAN", "program": "dft", "energy_above_hull_meV_per_atom": 94, "magnetic_order": "antiferromagnetic"}, "notes_on_the_results": {"notes": ["The plasma frequency is 2.76 eV along a, 2.72 along b and 2.20 along c, with a root mean square of 2.58. On their own k-mesh, these sums have 0.46 states per eV and atom at the Fermi level.", "The resistivity times λ is 18.1 × 10⁻¹⁶ Ω m² along a, 21.9 along b and 34.6 along c, with a harmonic mean of 23.1."]}, "run_times": {"this_property": ["r²SCAN single point with band energies, 8 runs (12 atoms, 480 k-points, spin-polarised): from 18 s (bands at 80 k-points) to 77 s (bands at 320 k-points) on 16 vCPUs, summing to 5.7 min.", "BoltzTraP2, band interpolation and Boltzmann transport, 4 runs (12 atoms): from 4 s (12 bands, 80 irreducible k-points) to 10 s (14 bands, 1,267 irreducible k-points) on 4 vCPUs (Intel Xeon), summing to 23 s.", "Together these used 92 vCPU-minutes."]}}